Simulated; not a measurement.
{"formula": "V2RuGa", "space_group": "Immm", "property": "magnetic ordering temperature, exchange couplings and magnons", "method": {"name": "r²SCAN linear response, with a classical Monte Carlo", "program": "The DFT code and UppASD 6.0.2"}, "notes": ["The spins are turned slightly, with all the electrons free to relax, and the energy is mapped on E = −Σ J e·e over pairs of unit vectors, so a positive J favours parallel spins.", "The model leaves out anisotropy, which can hold a collinear order against a small gain.", "The Curie–Weiss temperature is much rougher than an ordering temperature, and can have the wrong sign where couplings compete.", "A coupling's neighbours are the number of such pairs that an atom of its first site has, on average."], "caution": "Some of these results are doubtful; see the notes after them.", "values": {"neel_temperature_K": null, "mean_field_temperature_K": null, "curie_weiss_temperature_K": -364, "model_keeps_the_order": false, "magnon_bandwidth_meV": null, "mean_spins_with_what_they_induce_μB": {"V": 0.9}, "chief_couplings": [{"pair": "V–V", "distance_Å": 2.57, "neighbours": 4, "spins": "opposed", "J_meV": -28.1}, {"pair": "V–V", "distance_Å": 3.06, "neighbours": 2, "spins": "parallel", "J_meV": -2.5}, {"pair": "V–V", "distance_Å": 4.09, "neighbours": 1, "spins": "parallel", "J_meV": -5.6}, {"pair": "V–V", "distance_Å": 4.11, "neighbours": 2, "spins": "parallel", "J_meV": 0.32}, {"pair": "V–V", "distance_Å": 4.47, "neighbours": 1, "spins": "parallel", "J_meV": 3.8}, {"pair": "V–V", "distance_Å": 4.99, "neighbours": 8, "spins": "opposed", "J_meV": -1.9}, {"pair": "V–V", "distance_Å": 5.42, "neighbours": 2, "spins": "parallel", "J_meV": 3.4}, {"pair": "V–V", "distance_Å": 6.61, "neighbours": 8, "spins": "opposed", "J_meV": 1.3}]}, "structure": {"cell": {"a": 3.064, "b": 4.115, "c": 8.557}, "sites": [["V", "4i", 0, 0, 0.239], ["Ru", "2b", 0, 0.5, 0.5], ["Ga", "2d", 0.5, 0, 0.5]], "relaxed_in": "r²SCAN", "starting_structure": "a calculated one from the Alexandria database"}, "ground_state": {"method": "r²SCAN", "program": "dft", "energy_above_hull_meV_per_atom": 86, "magnetic_order": "antiferromagnetic"}, "notes_on_the_results": {"notes": ["The state that began with all its spins parallel has lost its moments, and lies 5.6 meV per spin above this order in r²SCAN, which is far less than parallel spins do in the model. So its spins don't follow the model, and none of these values can be relied on.", "In this calculation it is a metal. The moment on Ru (0.30 μB) counts as induced, and not as a spin. Induced moments are by Hirshfeld's partitioning.", "All of one atom's couplings add up to: V +99.9 meV. In such a sum each counts as positive where it favours this order. The model fades them out between 12 and 24 Å, and each sum is of the faded ones, though the chief couplings are given whole. In the model, parallel spins lie 97 meV per spin above this order, with the structure held.", "Cooled in UppASD, the model ends in a spiral or canted state, 6.5 meV per spin below this order. That gain is 11.5% of the cooled state's energy. In that state the V–V pairs at 2.57 Å that are opposed in this order have a mean cosine of −0.87, and the V–V pairs at 6.61 Å that are opposed in this order have a mean cosine of 0.00.", "In a classical Monte Carlo (UppASD) the cooled state orders at 244 K, against 437 K in mean field. Since that state isn't the collinear order that was calculated, neither of its temperatures is given as a value. Couplings from small turns may not hold so far from the calculated order, so they suggest only that turning some spins would lower it. In one direction its order has next to no stiffness, since its layers or chains are hardly coupled or since couplings cancel, and a lone layer or chain of such spins never quite orders. So the Monte Carlo's figure is only an estimate: the temperature at which the order spreads across the finite sample that was simulated, or across one of its layers. Whether and where the real crystal orders would depend on its anisotropy and on quantum fluctuations, which are left out.", "The response is on a k-mesh of 768 points, with a smearing of 0.1 eV.", "A metal's distant couplings converge slowly. In our test on 142 metals of up to 16 atoms, by the force theorem, a k-mesh 1.5 times as fine, with the couplings faded out by 36 Å, changed the mean-field temperature by a median 1%. It changed those stiffnesses and magnon speeds that we would give as values by a median 3%, and one in ten by over 14%, and it reversed the order's stability against small turns in 9 of the metals.", "The remaining notes are on the crystal's structure and ground state.", "DFT often gives a metal weak moments that the real one lacks, so this one's may not be real."]}, "run_times": {"this_property": ["r²SCAN single point (8 atoms, 140 k-points, spin-polarised, light settings): 9 s on 4 vCPUs (AMD EPYC).", "r²SCAN single point with exchange couplings (8 atoms, 768 k-points, spin-polarised): 10 min on 8 vCPUs (Intel Xeon).", "UppASD, classical Heisenberg Monte Carlo temperature scan with the model's ground state (4 spins and 4,308 couplings per cell, supercells of some thousands of spins): 13 min on 4 vCPUs (AMD EPYC).", "Together these used 2.2 vCPU-hours."]}}